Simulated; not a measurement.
{"material": "amorphous Ge₃₉P₅Te₅₆", "family": "selector and phase-change alloys", "design": {"base": "Te", "second": "Ge", "second_percent": 39, "third": "P", "third_percent": 5, "fourth": null, "fourth_percent": 0}, "nominal_atomic_percent": {"Ge": 39.0, "P": 5.0, "Te": 56.0}, "method": "One cell of this glass, which learned potentials quenched from the melt and DFT then relaxed. One cell's values scatter about the glass's. The melts were cooled under a load, which was chosen to bring six trial glasses near their measured densities. So fast a quench leaves more disorder than a real glass has, and the composition may really crystallise or unmix. The cells were relaxed in r²SCAN+rVV10 at one k-point, without spin, first by VASP and then more tightly by our DFT code, which moved this cell's atoms by up to 0.06 Å. The density, the neighbours, the spectrum and HSE06's levels are our DFT code's, of the cells as it left them. The moduli, the formation energy and any dielectric constant are VASP's, of the cells as VASP had left them. A cell counts as relaxed if no force is over 0.15 eV/Å. A learned potential proposes how the ions follow a strain or a field, and directions in which it slides are pinned. That can leave one cell's modulus a fifth too high. The moduli are Voigt's averages, an upper bound. Neighbours are counted within 0.4 Å of the sum of their covalent radii but not across four-membered rings, and their means are over the atoms. The mean bond length averages each kind of bond's median. The formation energy is from the elements' crystals and molecules, whose runs had their own cutoff and k-meshes, with no correction. The electrons' responses are plain r²SCAN's. The spectrum is our DFT code's, of independent electrons on a 2×2×2 mesh, with the empty bands raised by HSE06's shift. Tauc's line is fitted where α is 100,000 to 400,000 per cm. The index is at 1550 nm, from that spectrum alone. The index leaves out the defects' absorption, below the Tauc gap or under 0.25 eV in r²SCAN. A nearly gapless cell's index can be a fifth from the others'. In plain r²SCAN this cell's gap is 0.31 eV at Γ, but it has none on the spectrum's mesh, so a gap at Γ overstates its band gap.", "check_against_measurements": {"summary": "Against measurements on chalcogenide films and glasses, this method's mean error, and its root-mean-square error in a change, were: density 3% low and 4% (32 cases, and 1 with no value); Young's modulus 14% low and 20% (32 cases); index 7% high and 11% (18 cases); dielectric constant κ 4% high and 24% (8 cases, and 2 with no value); Tauc gap 22% low and 29% (27 cases). Over amorphous materials of all sorts, they were 1% high and 2% for 50 bond lengths, and 1% high and 13% for 53 coordination numbers. Between like materials the Tauc gap did no better than predicting no change. There were too few cases to judge dielectric constant κ. No formation energy or thermal conductivity was compared. The check didn't have our DFT code's relaxation, spectra and levels, so the errors with those are untested.", "properties": {"density": {"bar": "met", "least_change_taken_as_resolved": "10%"}, "Young's modulus": {"bar": "missed, with an error in a change of 20%, against a bar of 13% and 44% for predicting no change", "least_change_taken_as_resolved": "22%"}, "refractive index": {"bar": "missed, with an error in a change of 11%, against a bar of 3.5% and 22% for predicting no change", "least_change_taken_as_resolved": "13%"}, "mean bond length": {"bar": "missed, with an error in a change of 2.7% among films, against a bar of 2% and 22% for predicting no change", "least_change_taken_as_resolved": "4%"}, "mean coordination number": {"bar": "missed, with an error in a change of 13% (15% among films), against a bar of 10% and 69% for predicting no change", "least_change_taken_as_resolved": "17%"}}, "failed": {"Tauc gap, between like materials": "an error in a change of 29%, against a bar of 9% and 24% for predicting no change"}}, "atoms_in_the_cell": {"Ge": 39, "P": 6, "Te": 56}, "density_g_per_cm3": 5.494, "youngs_modulus_gpa": null, "mean_coordination": 2.871, "mean_bond_length_angstrom": 2.677, "formation_energy_ev_per_atom": 0.062, "refractive_index": 5.001, "bulk_modulus_gpa": null, "shear_modulus_gpa": null, "hse06_gap_between_levels_at_gamma_ev": 0.401, "failures": ["It gave no response to a field. As VASP had left it, its gap in r²SCAN is under 0.25 eV, which is too narrow for a finite field."], "structure_from_the_learned_potential": {"cubic_cell_side_angstrom": 14.497, "positions_angstrom": {"Ge": [[7.077, 9.962, 3.881], [11.7, 7.129, 7.995], [8.938, 2.178, 3.466], [1.929, 8.609, 14.382], [14.368, 4.779, 0.679], [8.12, 8.046, 10.55], [9.922, 12.704, 4.269], [6.366, 8.405, 7.406], [11.594, 0.347, 0.516], [13.415, 13.71, 8.756], [6.849, 4.918, 11.699], [14.072, 5.632, 5.399], [4.025, 9.992, 0.233], [7.23, 12.011, 8.204], [5.688, 5.107, 9.286], [3.933, 7.912, 10.938], [10.967, 10.76, 8.512], [3.948, 0.51, 13.993], [6.76, 0.076, 11.172], [5.694, 10.58, 12.97], [2.452, 3.192, 7.05], [10.303, 0.954, 7.115], [7.781, 7.436, 0.095], [4.32, 6.861, 3.267], [11.858, 9.052, 4.712], [12.36, 12.186, 12.838], [2.173, 12.639, 6.544], [2.561, 3.815, 3.146], [9.957, 0.541, 9.52], [10.029, 10.843, 0.944], [1.643, 11.023, 2.76], [3.5, 11.619, 9.955], [9.409, 3.66, 14.393], [10.973, 3.385, 6.319], [11.788, 6.025, 2.478], [8.572, 7.92, 4.485], [2.961, 4.819, 13.263], [13.04, 3.303, 9.225], [0.278, 0.844, 4.195]], "P": [[7.823, 1.932, 13.976], [5.069, 10.009, 10.725], [6.812, 9.858, 9.397], [5.067, 1.691, 12.12], [4.365, 3.351, 0.183], [6.101, 3.204, 13.337]], "Te": [[7.921, 0.221, 6.268], [7.202, 2.89, 5.701], [0.101, 4.831, 10.62], [13.607, 3.899, 3.074], [10.019, 13.397, 13.549], [2.869, 1.59, 4.858], [2.284, 10.431, 7.961], [8.99, 12.641, 10.233], [2.121, 9.057, 4.46], [5.745, 8.687, 1.75], [9.286, 4.598, 2.322], [5.006, 10.38, 5.524], [8.288, 2.295, 10.401], [12.503, 6.3, 14.324], [7.919, 6.295, 8.283], [2.453, 5.402, 5.399], [5.178, 2.96, 7.741], [12.484, 0.974, 10.56], [2.032, 6.27, 1.212], [7.762, 12.158, 2.658], [3.682, 12.171, 1.605], [11.92, 11.342, 3.011], [11.844, 9.689, 13.376], [2.202, 0.094, 11.94], [1.478, 8.256, 11.793], [1.168, 0.972, 1.684], [6.056, 13.107, 13.484], [7.183, 1.094, 1.727], [11.796, 13.329, 6.675], [10.73, 4.436, 8.863], [14.325, 6.707, 8.391], [5.289, 6.798, 12.896], [9.31, 5.646, 12.686], [6.41, 6.335, 4.969], [0.76, 3.073, 13.424], [5.044, 13.622, 9.214], [8.179, 9.748, 13.159], [10.801, 8.502, 10.231], [8.89, 9.878, 6.448], [3.833, 7.008, 8.512], [9.73, 8.201, 1.945], [13.061, 9.621, 7.013], [4.438, 13.166, 5.312], [11.094, 0.534, 3.126], [11.771, 2.714, 13.957], [0.029, 10.158, 0.765], [13.631, 2.743, 6.749], [10.977, 6.282, 5.399], [1.416, 14.445, 8.301], [2.063, 11.852, 12.133], [13.935, 13.731, 0.184], [3.495, 3.194, 10.913], [14.069, 7.852, 3.619], [5.257, 4.365, 2.34], [13.127, 11.558, 10.235], [0.385, 12.54, 4.595]]}}, "structure_relaxed_by_dft": {"cubic_cell_side_angstrom": 14.537, "positions_angstrom": {"Ge": [[7.091, 10.086, 3.782], [11.485, 6.775, 8.289], [8.827, 2.252, 3.442], [2.064, 8.979, 14.479], [14.487, 5.324, 0.826], [7.898, 7.703, 10.202], [9.954, 12.591, 4.4], [5.561, 8.144, 7.548], [11.545, 0.311, 0.604], [13.486, 13.774, 8.718], [7.044, 5.541, 11.631], [14.305, 5.695, 5.426], [4.343, 10.058, 0.335], [7.368, 11.891, 7.796], [5.595, 4.681, 9.405], [3.932, 7.896, 11.312], [11.223, 10.799, 8.403], [4.114, 0.797, 13.928], [6.845, 14.475, 11.031], [5.949, 10.593, 13.016], [2.264, 3.049, 7.114], [10.212, 0.811, 7.029], [7.842, 7.516, 0.445], [4.127, 6.165, 3.645], [12.223, 9.202, 4.824], [12.263, 12.473, 12.749], [2.231, 12.721, 6.657], [1.855, 2.953, 2.016], [9.95, 0.4, 9.428], [10.254, 10.973, 0.924], [1.947, 11.022, 2.936], [3.649, 11.657, 10.152], [9.445, 3.635, 14.305], [10.727, 3.262, 6.277], [11.509, 6.188, 2.543], [8.465, 8.143, 4.812], [2.94, 4.881, 13.193], [12.866, 3.291, 9.229], [0.118, 0.582, 4.25]], "P": [[7.804, 1.997, 13.887], [5.125, 9.922, 10.864], [6.623, 9.55, 9.32], [5.168, 1.738, 11.949], [4.412, 3.41, 14.45], [6.188, 3.327, 13.103]], "Te": [[8.006, 14.267, 6.158], [6.868, 2.83, 5.626], [14.303, 4.862, 10.636], [13.945, 4.002, 3.057], [9.855, 13.367, 13.743], [2.614, 1.594, 4.85], [2.608, 10.502, 8.034], [8.958, 12.585, 10.108], [2.53, 9.062, 4.628], [5.743, 8.568, 2.01], [9.208, 4.609, 2.176], [5.314, 10.816, 5.583], [8.306, 2.208, 10.288], [12.39, 6.565, 0.032], [7.64, 6.404, 7.888], [2.494, 5.415, 5.806], [4.926, 2.605, 7.718], [12.468, 0.948, 10.514], [2.293, 6.598, 1.091], [7.961, 12.198, 2.508], [4.009, 12.209, 1.754], [12.126, 11.695, 2.828], [12.288, 9.986, 13.445], [2.125, 0.261, 12.13], [1.467, 8.493, 11.956], [1.294, 0.349, 1.847], [6.057, 13.155, 13.318], [7.203, 1.129, 1.592], [11.973, 13.409, 6.523], [10.421, 4.332, 8.908], [14.091, 7.066, 8.702], [5.3, 6.84, 13.267], [9.481, 5.695, 12.732], [6.525, 5.521, 4.831], [0.778, 3.288, 13.928], [5.119, 13.549, 9.138], [8.323, 9.635, 13.256], [10.511, 8.512, 10.061], [9.427, 10.346, 6.145], [3.618, 6.656, 9.022], [9.781, 8.353, 2.332], [13.443, 9.705, 7.185], [4.278, 13.604, 5.255], [11.039, 0.726, 3.172], [11.743, 2.586, 13.891], [0.139, 10.398, 1.028], [13.432, 2.804, 6.749], [11.141, 6.696, 5.683], [1.46, 14.511, 8.439], [2.109, 12.039, 12.259], [13.893, 14.051, 14.184], [3.487, 3.265, 10.864], [14.524, 7.961, 3.802], [5.407, 4.356, 2.046], [13.247, 11.697, 10.31], [0.411, 12.371, 4.747]]}}, "structure_as_vasp_had_left_it": {"cubic_cell_side_angstrom": 14.551, "positions_angstrom": {"Ge": [[7.099, 10.075, 3.792], [11.474, 6.791, 8.299], [8.814, 2.216, 3.436], [2.06, 8.99, 14.477], [14.505, 5.32, 0.846], [7.903, 7.72, 10.207], [9.957, 12.602, 4.416], [5.565, 8.161, 7.536], [11.551, 0.299, 0.599], [13.506, 13.791, 8.729], [7.061, 5.543, 11.629], [14.315, 5.723, 5.47], [4.339, 10.071, 0.327], [7.368, 11.893, 7.804], [5.582, 4.704, 9.416], [3.937, 7.908, 11.299], [11.221, 10.819, 8.401], [4.127, 0.801, 13.934], [6.863, 14.48, 11.026], [5.953, 10.601, 13.019], [2.272, 3.076, 7.144], [10.233, 0.828, 7.032], [7.834, 7.497, 0.435], [4.132, 6.191, 3.632], [12.232, 9.212, 4.799], [12.3, 12.464, 12.775], [2.23, 12.748, 6.66], [1.887, 2.978, 2.061], [9.973, 0.393, 9.433], [10.248, 10.946, 0.936], [1.944, 11.033, 2.93], [3.647, 11.677, 10.154], [9.454, 3.631, 14.316], [10.745, 3.306, 6.299], [11.512, 6.168, 2.57], [8.467, 8.114, 4.841], [2.942, 4.89, 13.198], [12.879, 3.303, 9.267], [0.12, 0.605, 4.251]], "P": [[7.811, 1.999, 13.875], [5.13, 9.939, 10.86], [6.621, 9.567, 9.319], [5.174, 1.746, 11.948], [4.427, 3.416, 14.447], [6.196, 3.327, 13.102]], "Te": [[8.02, 14.291, 6.161], [6.885, 2.835, 5.621], [14.311, 4.895, 10.664], [13.967, 4.01, 3.089], [9.88, 13.351, 13.74], [2.617, 1.616, 4.873], [2.597, 10.521, 8.034], [8.965, 12.587, 10.118], [2.54, 9.083, 4.636], [5.734, 8.573, 2.006], [9.209, 4.585, 2.183], [5.312, 10.832, 5.583], [8.318, 2.202, 10.284], [12.403, 6.561, 0.057], [7.647, 6.414, 7.889], [2.505, 5.444, 5.826], [4.945, 2.624, 7.728], [12.49, 0.943, 10.539], [2.299, 6.611, 1.082], [7.973, 12.188, 2.506], [4.012, 12.225, 1.747], [12.134, 11.659, 2.859], [12.323, 9.964, 13.452], [2.121, 0.265, 12.15], [1.47, 8.51, 11.947], [1.329, 0.373, 1.861], [6.066, 13.166, 13.317], [7.222, 1.089, 1.556], [11.993, 13.426, 6.53], [10.428, 4.342, 8.946], [14.089, 7.082, 8.705], [5.304, 6.845, 13.258], [9.495, 5.708, 12.761], [6.532, 5.536, 4.826], [0.791, 3.284, 13.964], [5.12, 13.57, 9.137], [8.328, 9.633, 13.268], [10.511, 8.54, 10.075], [9.412, 10.349, 6.172], [3.603, 6.678, 9.0], [9.77, 8.33, 2.336], [13.444, 9.72, 7.174], [4.285, 13.626, 5.26], [11.047, 0.699, 3.172], [11.755, 2.578, 13.901], [0.124, 10.398, 1.017], [13.453, 2.841, 6.78], [11.14, 6.675, 5.685], [1.468, 14.533, 8.456], [2.109, 12.052, 12.27], [13.914, 14.05, 14.231], [3.483, 3.27, 10.868], [14.538, 7.972, 3.803], [5.406, 4.346, 2.043], [13.26, 11.706, 10.317], [0.412, 12.394, 4.746]]}}, "notes_on_the_results": {"why_null": "Values of youngs_modulus_gpa, bulk_modulus_gpa and shear_modulus_gpa that aren't known to be sound are left out."}, "run_times": ["melt and quench on a learned NEP in LAMMPS, and an anneal on PET-MAD-S 1.6, 6 runs (99 to 101 atoms): 1,018 to 1,344 s each on 4 vCPUs (AMD EPYC).", "r²SCAN+rVV10 relaxation in our DFT code, 6 runs (99 to 101 atoms): 99 to 294 s each on 8 vCPUs (AMD EPYC, Intel Xeon).", "r²SCAN optical spectrum and HSE06 levels in our DFT code, 6 runs (99 to 101 atoms): 107 to 188 s each on 16 vCPUs (AMD EPYC, Intel Xeon)."]}